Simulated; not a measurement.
{"series": "CNCO*, on the clean faces of conductors", "what_changes": "the face", "about": "These values are gathered from the members' own records, and the series may have further members that aren't given here. A pair of members is compared in the methods that have both. The methods disagree on it if two put it in opposite orders, each by more than any stated margin, and it's otherwise too close to tell if one is within that margin. Signs are counted likewise. A percentage is null where the mean size is within the margin. Agreement between methods doesn't show that they're right.", "quantities": [{"quantity": "the energy of 2 CH4(g) + NH3(g) + H2O(g) → CNCO* + 6.5 H2(g), in eV", "methods_and_checks": ["Plane-wave PAW DFT. rev-vdW-DF2 made the structures and vibrations, from starts that learned potentials proposed, and r²SCAN+rVV10, optB88-vdW and RPBE are single points on those structures. optB88-vdW is close kin to rev-vdW-DF2, so their agreement shows little, and RPBE has no dispersion, so it binds large fragments too weakly. A star marks what is adsorbed. Each fragment is alone in its cell on a clean face, where a film that grows is crowded and rough. Energies are electronic, with no zero-point energy unless they say so. Against 9 binding energies of H, O and small molecules on Ru, Rh and Ir, derived from measurements, the mean absolute error was 0.33 eV (29% of the mean size) in rev-vdW-DF2, 0.49 (43%) in r²SCAN+rVV10, 0.33 (29%) in optB88-vdW and 0.29 (25%) in RPBE. In rev-vdW-DF2, all of them were too strong. RPBE's error is mostly that of NH₃ and two alkanes, which it binds too weakly or not at all. In rev-vdW-DF2, 7 differences between them of over 0.2 eV (0.61 on average) were 25% off, and 100% had the right sign. So rev-vdW-DF2 missed our pass mark (0.2 eV and 25%, with differences under 50% off and 85% right in sign). Trends between faces are barely tested. No measured case had a halogen, a precursor or a large ligand, or was on Mo or a compound. No measured case had B, Si, P, a bare cluster or a C–C scission, and the error in an energy of formation grows with each atom."], "members": [{"member": "Co(0001)", "rev-vdW-DF2": 3.94, "r²SCAN+rVV10": 4.87, "optB88-vdW": 3.86, "RPBE": 4.78}, {"member": "Ru(10-15)", "rev-vdW-DF2": 2.94, "r²SCAN+rVV10": 3.35, "optB88-vdW": 2.95, "RPBE": 4.07}], "agreement": {"margin": 0.05, "all methods but RPBE": {"on_each_member's_sign": {"agree": 2, "disagree": 0}, "on_each_pair's_order": {"agree": 1, "disagree": 0}}, "all methods": {"on_each_member's_sign": {"agree": 2, "disagree": 0}, "on_each_pair's_order": {"agree": 1, "disagree": 0}}, "r²SCAN+rVV10 against rev-vdW-DF2": {"on_each_member's_sign": {"agree": 2, "disagree": 0}, "on_each_pair's_order": {"agree": 1, "disagree": 0}, "mean_difference": 0.67, "mean_absolute_difference_as_percent_of_the_mean_size": 19.5, "mean_absolute_difference_in_changes_between_members_as_percent_of_their_mean_size": 52.0}, "optB88-vdW against rev-vdW-DF2": {"on_each_member's_sign": {"agree": 2, "disagree": 0}, "on_each_pair's_order": {"agree": 1, "disagree": 0}, "mean_difference": -0.035, "mean_absolute_difference_as_percent_of_the_mean_size": 1.3, "mean_absolute_difference_in_changes_between_members_as_percent_of_their_mean_size": 9.0}, "RPBE against rev-vdW-DF2": {"on_each_member's_sign": {"agree": 2, "disagree": 0}, "on_each_pair's_order": {"agree": 1, "disagree": 0}, "mean_difference": 0.985, "mean_absolute_difference_as_percent_of_the_mean_size": 28.6, "mean_absolute_difference_in_changes_between_members_as_percent_of_their_mean_size": 29.0}}}]}